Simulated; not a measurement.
{"step": "CH3C(CH3)C(CH3)CH3* → CH3C(CH2)C(CH3)CH3* + H*", "face": "RuAl(100)", "about": "Part of a network of reactions for the thermal atomic layer deposition of RuAl on itself. The slab was cut from the crystal at rev-vdW-DF2's lattice (a = 2.993 Å), and is 8.8 Å thick, with its lowest 57% of atoms held and Al outermost. In rev-vdW-DF2 it had the lowest surface energy of 8 endings of 5 low-index faces that aren't polar, each in its smallest cell, at chemical potentials midway between those of the film's equilibria with its two neighbouring solids. In rev-vdW-DF2's tests of this slab with Cl, CO and an adatom, a finer k-mesh than the energies' moved an energy of adsorption by up to 0.02 eV (0.9%), a wider cell (where the site was the same) by 0.02 eV (0.9%), and more held layers by 0.02 eV (1.2%), where the percentages are of those energies' mean size.", "method": "Plane-wave PAW DFT in our DFT code. rev-vdW-DF2 made the structures and vibrations, from starts that learned potentials proposed, and r²SCAN+rVV10, optB88-vdW and RPBE are single points on those structures. optB88-vdW is close kin to rev-vdW-DF2, so their agreement shows little, and RPBE has no dispersion, so it binds large fragments too weakly. A star marks what is adsorbed. Each fragment is alone in its cell on a clean face, where a film that grows is crowded and rough. Energies are electronic, with no zero-point energy unless they say so. The slab is Al48Ru36, with its lowest 48 atoms held, in a cell of 1.07 nm² by 25 Å, with a dipole correction. Its k-mesh is 2×2 shifted for structures and 3×3 for energies, which are extrapolated from a Gaussian smearing of 0.2 eV. Each energy had a search for lower electronic states. rev-vdW-DF2's also tested for a magnet, and the other methods have spin only where it found one. Wavenumbers are with the slab held still, so by the reduced mass the stretch of a bond to one of its atoms is too low, by up to about half where that atom is much the lighter. Reactants and products are each at their lowest found, and apart, from runs that aren't among those timed here. Free molecules and solids were relaxed in rev-vdW-DF2 too, in cells and meshes of their own, and each method has one cutoff for them and the slab. Atoms count as bonded within 1.22 times the sum of their covalent radii plus 0.1 Å, and hollows of different stacking aren't told apart.", "search": "The learned potential PET-MAD began 18 scans and 40 guesses with the bonds half made, and refined the lowest, which it also tried at 24 other places. Another learned potential climbed from 32 copies of the lowest tops. DFT tried 3 of the lowest paths, and a lower one may exist. Moves between sites and conformers are taken to be faster than the step. One calculator jumped between all these structures, which is the likely cause of any warning on its trajectory's energy.", "known_errors": ["Against 15 barriers of small molecules on Ru, Rh, Ir and NiAl, derived from measurements (three are those of functionals that match molecular beams, one of them RPBE), the mean absolute error was 0.41 eV (46% of the mean size) in rev-vdW-DF2, 0.50 (55%) in r²SCAN+rVV10, 0.35 (39%) in optB88-vdW and 0.16 (18%) in RPBE. On average rev-vdW-DF2 put the 7 from the gas 0.56 eV (77%) too low, the 5 splittings on the surface 0.29 eV (31%) too low and the 3 recombinations 0.28 eV (22%) too high. In rev-vdW-DF2, 29 differences between them of over 0.2 eV (0.87 on average) were 58% off, and 86% had the right sign. So rev-vdW-DF2 missed our pass mark (0.2 eV and 25%, with differences under 50% off and 85% right in sign). RPBE met it. Trends between faces are barely tested. No measured case had a halogen, a precursor or a large ligand, or was on Mo or a silicide.", "A random 162 steps were searched again on PET-MAD alone, about three times as hard and from another seed. In rev-vdW-DF2 its top was over 0.1 eV lower (about 14% of a typical barrier) in 24, and that much higher in 11. Only 10 of the lower ones were converged saddles that lead to the products, and those were at most 0.5 eV lower.", "As a test of the program alone, VASP made r²SCAN+rVV10 single points on the same structures for 1099 steps of smaller fragments without spin. Its barriers differed from our DFT code's by a mean 0.004 eV (0.6% of their mean size), and by at most 0.03."], "outcome": "The top is a saddle that was converged on DFT's forces, with a negative curvature along its mode. DFT relaxations from its two sides gave the structures before and after it. Those could stop at 0.05 eV/Å, so either may be a shelf and no true minimum.", "top_above_the_reactants_eV": {"rev-vdW-DF2": 0.97, "r²SCAN+rVV10": 1.05, "optB88-vdW": 0.98, "RPBE": 0.98, "range": "0.08 eV, 8% of their mean size (0.08 eV without RPBE)"}, "top_above_the_free_molecule_eV": {"rev-vdW-DF2": 0.33, "r²SCAN+rVV10": 0.61, "optB88-vdW": 0.21, "RPBE": 1.55, "range": "1.34 eV, 199% of their mean size (0.40 eV without RPBE)", "signs": "agree"}, "reaction_energy_eV": {"rev-vdW-DF2": -0.35, "r²SCAN+rVV10": -0.37, "optB88-vdW": -0.37, "RPBE": -0.43, "range": "0.08 eV, 21% of their mean size (0.02 eV without RPBE)", "signs": "agree"}, "rates": {"about": "By transition-state theory, at kT/h over the highest in free energy of the top and the two sides, with no tunnelling, diffusion or count of equivalent paths. Where two fragments meet, a constant is per site, and is to be multiplied by both coverages. The adsorbate's atoms vibrate harmonically on a rigid slab, with imaginary modes and those under 50 cm⁻¹ raised to that, which understates the entropy of what is loosely bound.", "°C": [200, 300, 400], "forward": {"rev-vdW-DF2_zero_point_change_to_the_top_eV": -0.13, "rev-vdW-DF2_prefactor_over_the_top_at_300_°C_per_s": "4.2e+12", "log10_rate_constant_per_s": {"rev-vdW-DF2": [3.6, 5.2, 6.4], "r²SCAN+rVV10": [2.7, 4.5, 5.7], "optB88-vdW": [3.5, 5.2, 6.3], "RPBE": [3.5, 5.1, 6.3], "range": [0.9, 0.7, 0.7], "range_without_RPBE": [0.9, 0.7, 0.7]}}, "backward": {"rev-vdW-DF2_zero_point_change_to_the_top_eV": -0.04, "rev-vdW-DF2_prefactor_over_the_top_at_300_°C_per_s": "1.8e+12", "log10_rate_constant_per_s": {"rev-vdW-DF2": [-1.4, 1.0, 2.7], "r²SCAN+rVV10": [-2.5, 0.1, 1.9], "optB88-vdW": [-1.7, 0.7, 2.4], "RPBE": [-2.4, 0.2, 2.0], "range": [1.1, 0.9, 0.8], "range_without_RPBE": [1.1, 0.9, 0.8]}}, "from_the_gas": {"about": "Of an ideal gas that is trapped at every collision, and then either leaves or takes this step, on 15 sites a nm².", "collisions_per_site_and_s_at_10_Pa": [8800.0, 8000.0, 7400.0], "log10_chance_per_collision": {"rev-vdW-DF2": [-8.6, -8.1, -7.8], "r²SCAN+rVV10": [-11.5, -10.6, -9.9], "optB88-vdW": [-7.3, -7.1, -6.9], "RPBE": [-21.6, -18.9, -16.9], "range": [14.3, 11.8, 10.0], "range_without_RPBE": [4.2, 3.5, 3.0]}}}, "in_rev-vdW-DF2": {"apart": {"CH3C(CH3)C(CH3)CH3*": "C to 1 Al (×2)", "CH3C(CH2)C(CH3)CH3*": "C to 1 Al (×2)", "H*": "H to 1 Al"}, "along_the_path": {"before": {"eV_against_the_top_on_the_structures_mesh": -0.96, "parting_C15–H17_Å": 1.11, "bonded": "C to 1 Al (×2)"}, "top": {"eV_against_the_top_on_the_structures_mesh": 0.0, "parting_C15–H17_Å": 1.67, "bonded": "C to 1 Al (×2); H to 1 Al"}, "after": {"eV_against_the_top_on_the_structures_mesh": -1.38, "parting_C15–H17_Å": 3.13, "bonded": "C to 1 Al (×2); H to 1 Al"}}, "at_the_top": {"bonds_to_the_slab_Å": {"C5–Al(s)": [2.09], "C10–Al(s)": [2.52], "H17–Al(s)": [1.7]}, "own_bonds_Å": {"C1–C5": 1.53, "C5–C6": 1.53, "C5–C10": 1.54, "C10–C11": 1.53, "C10–C15": 1.41}, "bader_charge_e": -1.51, "bader_charges_e": {"C1": 0.02, "C5": -0.49, "C6": 0.02, "C10": -0.25, "C11": 0.02, "C15": -0.04}, "work_function_eV": {"clean": 3.36, "with_it": 3.52}, "largest_move_of_a_slab_atom_Å": 0.28, "wavenumbers_cm-1": "731i 60 79 100 194 205 215 279 298 306 325 345 372 391 421 451 499 561 681 835 882 899 915 962 973 984 994 1067 1098 1124 1214 1299 1328 1337 1354 1393 1404 1419 1426 1432 1443 1451 1532 2810 2842 2864 2881 2905 2921 2958 2962 2987 3032 3117", "structure_Å": "C1 0.00 0.00 2.97; H2 0.57 -0.85 2.56; H3 0.63 0.90 2.83; H4 -0.08 -0.18 4.07; C5 -1.37 0.19 2.31; C6 -2.00 1.45 2.92; H7 -2.19 1.34 4.01; H8 -1.34 2.32 2.79; H9 -2.97 1.72 2.46; C10 -2.27 -1.04 2.47; C11 -1.62 -2.36 2.85; H12 -1.19 -2.30 3.87; H13 -0.77 -2.65 2.19; H14 -2.34 -3.19 2.84; C15 -3.60 -0.90 2.90; H16 -3.95 0.02 3.38; H17 -4.78 -0.49 1.79; H18 -4.14 -1.80 3.21; Al(s) -1.12 0.53 0.27; Al(s) -2.73 -1.83 0.13; Al(s) -5.20 -0.24 0.17"}}, "notes": ["In RPBE the reactant lies above the free molecule at this structure, so that method's rates here mean little.", "No barrier was sought between the gas and its adsorbed state."], "run_times": ["a search for a fragment's poses with the learned potential PET-MAD (102 atoms): 479 s on 16 vCPUs (AMD EPYC).", "a search for a step's saddles with the learned potential PET-MAD (102 atoms): 1,760 s on 16 vCPUs (AMD EPYC).", "rev-vdW-DF2 search for a saddle and its ends in our DFT code, with the learned potential PET-MAD choosing the steps, 2 runs (102 atoms): 623 to 854 s each on 16 vCPUs (AMD EPYC, Intel Xeon).", "rev-vdW-DF2 relaxation of a slab in our DFT code (84 atoms): 28 s on 16 vCPUs (AMD EPYC).", "rev-vdW-DF2 single point on a slab in our DFT code, with a search for lower electronic states, 3 runs (84 to 102 atoms): 19 to 332 s each on 16 vCPUs (AMD EPYC).", "r²SCAN+rVV10 single point on a slab in our DFT code, with a search for lower electronic states, 2 runs (84 to 102 atoms): 89 to 150 s each on 16 vCPUs (AMD EPYC).", "optB88-vdW single point on a slab in our DFT code, with a search for lower electronic states, 2 runs (84 to 102 atoms): 42 to 61 s each on 16 vCPUs (AMD EPYC).", "RPBE single point on a slab in our DFT code, with a search for lower electronic states, 2 runs (84 to 102 atoms): 21 to 42 s each on 16 vCPUs (AMD EPYC).", "searches for saddles and their ends with a learned potential, and not DFT (102 atoms): 22 s on one shared H100.", "rev-vdW-DF2 force constants of an adsorbate by finite differences in our DFT code, 3 runs (102 atoms): 659 to 699 s each on 16 vCPUs (AMD EPYC, Intel Xeon)."]}